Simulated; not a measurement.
{"material": "Er on BAs(001)", "family": "semiconductors under one contact", "design": {"semiconductor": "BAs", "face": "(001)", "contact": "Er"}, "name": "Er on BAs(001)", "semiconductor": "BAs", "semiconductor_face": "(001)", "contact": "Er", "contact_structure": "hcp", "contact_space_group": "P6_3/mmc", "spin": "none, so any magnetic order is left out", "terminating_element": null, "segregated_element": null, "method": "Periodic cells of alternating semiconductor and contact, each with two interfaces and its own orientation of the contact, which takes the strain. The learned potential PET-MAD chose each cell's endings and arrangement. Our DFT code then relaxed all but the semiconductor's middle in r²SCAN (PAW, 480 eV). A barrier joins r²SCAN's Fermi level to the bulk's HSE06 band edges through the electrostatic potential in that middle, with spin–orbit coupling in the valence edge. It and the interface energy are means of the cell's two interfaces. The interface energy is against the bulk semiconductor and the strained contact, whose strain energy is the learned potential's, at the chemical potentials given, which are in the middle of any range that is left free, and against the pure element for any added atoms. That with no reservoir has each cell at the potentials that favour it least, of those that the two crystals allow. A relaxation has settled once its forces are under 0.12 eV/Å and the next step promises under 0.03 eV, or once they are under 0.35 eV/Å and two steps have gained under 0.03 eV.", "check_against_measurements": {"summary": "The calculated electron barriers were compared with 84 published values, for cleanly laid metals and a few silicides on 16 semiconductors, and their difference between two semiconductors under one contact was 0.42 eV off (root mean square), or 0.38 eV without two partly finished cases. Diamond, SiC, GaN and ZnO were then set aside, as their barriers had been 0.6 to 1.2 eV off in separate checks of changing the contact, and on the other eleven it was 0.30 eV off, against 0.58 eV for predicting none, with barriers that were 0.16 eV too low on average, and nearly 0.4 eV on ZnS, ZnTe and CdTe. The difference between two contacts on one III–V crystal was worse than predicting none, and so was that between two nitrides or other such compounds on Si or Ge. On Ge, counting a later comparison, six of the seven contacts that were calculated under 0.35 eV measure 0.49 to 0.60. The ordered alloys, InAs, GaSb, AlSb, AlP, BP, BAs, BeTe, CdSe, the polar faces of CdS, compound contacts on any of these but Si and Ge, hole barriers, interface energies and the effect of changing the face are unchecked.", "properties": {"electron barrier": {"bar": "missed, with an error in a change of 0.42 eV, against a bar of 0.40 and 1.50 for predicting no change, once two partly finished cases are counted", "least_change_taken_as_resolved": "0.45 eV"}}, "failed": {"a barrier's change between two contacts on one III–V crystal": "an error in a change of 0.22 eV, against a bar of 0.40 and 0.17 for predicting no change", "a barrier's change between two nitrides or other such compounds on Si or Ge": "an error in a change of 0.36 eV, against a bar of 0.40 and 0.26 for predicting no change"}}, "known_limit": "Where our DFT code holds a lanthanide's 4f shell in the core, it uses pslibrary's PAW files with an added f projector. That projector was set by agreement with VASP, so a repeat in VASP isn't wholly independent.", "notes": ["arsenic's chemical potential is against its layers as r²SCAN relaxed them, which lie much further apart than in grey arsenic", "the 4f electrons of Er are held in the core, as for a trivalent atom", "every interface is clean and at 0 K; the search lets the outer 3 to 4 Å of each crystal mix, which for a reactive metal can take up most or all of the contact, as that may be only 11 Å thick", "the search is short and can miss the lowest arrangement, and the barriers have no image lowering or band bending", "the k-mesh is shifted to leave out the zone's centre, so states at a band's very edge aren't sampled; a negative barrier means that the Fermi level lies in the band, and its size is rough", "VASP supplied the band edges' small steps from the k-mesh to the true extrema, and the spin–orbit shift", "the learned potential was given Y in place of Er"], "caution": "Some of these results are doubtful; see the notes after them.", "electron_barrier_eV": 1.05, "hole_barrier_eV": 0.71, "hse06_band_gap_eV": 1.76, "interface_energy_J_per_m2": -1.57, "interface_energy_with_no_reservoir_J_per_m2": -1.48, "values_are": "means over the cells", "cells_without_a_result": 0, "barrier_standard_error_eV": 0.14, "barrier_standard_error_is": "from the 0.14 eV by which such a contact's cells usually scatter", "chemical_potentials_against_the_elements_eV": {"B": -0.1, "As": -0.1, "Er": 0.0}, "cells": [{"contact_face": "(10-11)", "contact_strains_percent": [3.4, -2.5], "area_angstrom2": 68.7, "formula": "As56B48Er30", "electron_barrier_eV": 1.05, "hole_barrier_eV": 0.71, "interface_energy_J_per_m2": -1.57, "k_mesh": [4, 4, 1], "largest_force_eV_per_angstrom": 0.06, "relaxation_settled": true, "thickest_mixed_layer_angstrom": 4.1, "contact_atoms": 30, "contact_atoms_over_3.6_angstrom_from_the_semiconductors": 9, "structure_from_the_learned_potential": {"lattice_angstrom": [[-6.769, 0.0, 0.0], [-3.384, -10.154, 0.0], [1.981, -1.3, 35.952]], "species": ["Er", "Er", "Er", "Er", "Er", "Er", "Er", "As", "As", "Er", "Er", "As", "Er", "Er", "Er", "As", "As", "As", "As", "Er", "B", "B", "B", "B", "B", "B", "As", "As", "As", "As", "As", "As", "B", "B", "B", "B", "B", "B", "As", "As", "As", "As", "As", "As", "B", "B", "B", "B", "B", "B", "As", "As", "As", "As", "As", "As", "B", "B", "B", "B", "B", "B", "As", "As", "As", "As", "As", "As", "B", "B", "B", "B", "B", "B", "As", "As", "As", "As", "As", "As", "B", "B", "B", "B", "B", "B", "As", "As", "As", "As", "As", "As", "B", "B", "B", "B", "B", "B", "As", "As", "As", "As", "As", "As", "B", "B", "B", "B", "B", "B", "As", "As", "As", "As", "As", "As", "Er", "Er", "Er", "Er", "Er", "As", "Er", "Er", "Er", "Er", "Er", "Er", "Er", "Er", "Er", "Er", "Er", "Er"], "cartesian_positions_angstrom": [[-2.233, -7.248, -16.996], [-4.965, -3.58, -15.24], [-9.412, -10.065, -15.27], [-2.322, -6.533, -13.716], [-1.752, -1.916, -14.052], [-4.045, -9.17, -12.165], [-6.927, -4.368, -12.237], [-5.729, -1.804, -12.922], [-6.37, -7.12, -12.481], [-3.654, -3.716, -11.694], [-7.419, -9.758, -12.208], [-2.14, -1.45, -11.237], [-5.111, -6.764, -9.921], [-8.49, -6.786, -10.169], [-6.501, -1.695, -9.958], [-3.405, -8.912, -9.157], [-6.804, -4.616, -9.168], [-6.847, -8.92, -9.076], [-3.392, -4.639, -9.018], [-3.2, -1.651, -8.519], [-5.08, -8.571, -7.874], [-8.439, -4.98, -7.849], [-5.124, -4.968, -7.852], [-8.511, -8.55, -7.848], [-5.76, -1.687, -7.559], [-0.802, -1.69, -7.62], [-5.108, -6.769, -6.703], [-1.61, 0.005, -6.543], [-8.481, -6.765, -6.706], [-1.593, -3.374, -6.544], [-8.524, -10.15, -6.522], [-5.13, -3.372, -6.528], [-6.788, -6.786, -5.469], [-6.755, -3.43, -5.267], [-3.4, -6.753, -5.474], [-3.367, -3.343, -5.407], [-3.379, -0.034, -5.399], [-6.76, 0.05, -5.266], [-6.77, -5.127, -4.169], [-6.769, -1.69, -4.152], [-3.381, -5.074, -4.229], [-3.382, -1.692, -4.178], [-6.768, -8.458, -4.22], [-3.388, -8.406, -4.169], [-5.077, -8.461, -2.992], [-5.077, -5.077, -2.992], [-8.461, -8.461, -2.992], [-8.461, -5.077, -2.992], [-1.692, -1.692, -2.992], [-5.077, -1.692, -2.992], [-5.077, -6.769, -1.795], [-5.077, -3.384, -1.795], [-8.461, -6.769, -1.795], [-1.692, -3.384, -1.795], [-5.077, -10.154, -1.795], [-8.461, -10.154, -1.795], [-6.769, 0.0, -0.598], [-3.384, -6.769, -0.598], [-3.384, 0.0, -0.598], [-6.769, -6.769, -0.598], [-6.769, -3.384, -0.598], [-3.384, -3.384, -0.598], [-3.384, -8.461, 0.598], [-3.384, -5.077, 0.598], [-6.769, -8.461, 0.598], [-6.769, -5.077, 0.598], [-6.769, -1.692, 0.598], [-3.384, -1.692, 0.598], [-5.077, -1.692, 1.795], [-8.461, -8.461, 1.795], [-1.692, -1.692, 1.795], [-5.077, -8.461, 1.795], [-5.077, -5.077, 1.795], [-8.461, -5.077, 1.795], [-5.077, 0.0, 2.992], [-8.461, -6.769, 2.992], [-1.692, 0.0, 2.992], [-5.077, -6.769, 2.992], [-5.077, -3.384, 2.992], [-1.692, -3.384, 2.992], [-3.386, -3.38, 4.184], [-3.386, -0.009, 4.188], [-6.77, -3.387, 4.184], [-6.771, -0.008, 4.187], [-3.384, -6.768, 4.188], [-6.77, -6.769, 4.191], [-3.386, -1.699, 5.397], [-6.77, -8.471, 5.378], [-6.77, -1.705, 5.392], [-3.383, -8.47, 5.374], [-3.384, -5.061, 5.376], [-6.769, -5.067, 5.384], [-5.076, -8.457, 6.567], [-8.464, -8.48, 6.574], [-1.699, -5.075, 6.575], [-5.071, -5.057, 6.575], [-1.691, -1.708, 6.592], [-5.084, -1.708, 6.6], [-8.476, -6.782, 7.731], [-5.069, -6.744, 7.733], [-5.072, -10.149, 7.75], [-5.09, -0.017, 7.785], [-1.691, -3.404, 7.796], [-5.076, -3.388, 7.822], [-6.77, -6.747, 8.888], [-3.393, -6.776, 8.945], [-3.377, -0.011, 8.954], [-3.404, -10.151, 8.996], [-3.381, -3.403, 9.033], [-6.768, -3.401, 9.038], [-6.716, -8.414, 10.055], [-3.477, -8.429, 10.198], [-6.906, -5.162, 10.222], [-3.195, -1.672, 10.225], [-3.263, -5.151, 10.214], [-6.925, -1.674, 10.228], [-5.064, -3.423, 11.629], [-8.337, -9.966, 11.627], [-5.273, -7.075, 11.992], [-8.524, -5.37, 12.678], [-1.578, -1.535, 12.794], [-6.355, -9.378, 13.787], [-3.474, -8.551, 14.519], [-4.33, -5.007, 14.899], [-4.911, -1.502, 14.621], [-7.02, -7.245, 15.673], [-7.674, -3.582, 15.866], [-2.302, -0.29, 16.487], [-9.195, -10.284, 17.458], [-3.687, -7.074, 17.716], [-4.273, -3.201, 17.814], [-3.74, -9.159, 20.744], [-6.467, -5.41, 19.22], [-1.049, -2.204, 19.084]]}, "structure_relaxed_in_r2scan": {"lattice_angstrom": [[-6.769, 0.0, 0.0], [-3.384, -10.154, 0.0], [2.543, -1.082, 35.107]], "species": ["Er", "Er", "Er", "Er", "Er", "Er", "Er", "As", "As", "Er", "Er", "As", "Er", "Er", "Er", "As", "As", "As", "As", "Er", "B", "B", "B", "B", "B", "B", "As", "As", "As", "As", "As", "As", "B", "B", "B", "B", "B", "B", "As", "As", "As", "As", "As", "As", "B", "B", "B", "B", "B", "B", "As", "As", "As", "As", "As", "As", "B", "B", "B", "B", "B", "B", "As", "As", "As", "As", "As", "As", "B", "B", "B", "B", "B", "B", "As", "As", "As", "As", "As", "As", "B", "B", "B", "B", "B", "B", "As", "As", "As", "As", "As", "As", "B", "B", "B", "B", "B", "B", "As", "As", "As", "As", "As", "As", "B", "B", "B", "B", "B", "B", "As", "As", "As", "As", "As", "As", "Er", "Er", "Er", "Er", "Er", "As", "Er", "Er", "Er", "Er", "Er", "Er", "Er", "Er", "Er", "Er", "Er", "Er"], "cartesian_positions_angstrom": [[-0.983, -7.645, -17.358], [-5.071, -3.311, -14.987], [-8.974, -9.901, -15.009], [-2.007, -6.706, -13.923], [-1.694, -1.552, -14.163], [-3.791, -9.043, -12.089], [-7.063, -4.224, -12.123], [-5.723, -1.603, -12.758], [-5.956, -6.834, -12.359], [-3.646, -4.245, -11.906], [-7.149, -9.6, -11.981], [-2.22, -1.786, -11.349], [-5.146, -6.773, -9.714], [-8.489, -6.752, -10.212], [-6.566, -1.594, -9.932], [-3.39, -8.89, -9.124], [-6.831, -4.592, -9.17], [-6.856, -8.951, -9.068], [-3.409, -4.631, -9.064], [-3.143, -1.723, -8.684], [-5.089, -8.57, -7.835], [-8.452, -4.981, -7.851], [-5.134, -4.97, -7.84], [-8.506, -8.557, -7.827], [-5.728, -1.689, -7.621], [-0.809, -1.69, -7.682], [-5.105, -6.766, -6.673], [-1.614, -0.024, -6.562], [-8.474, -6.769, -6.709], [-1.61, -3.365, -6.565], [-8.527, -10.174, -6.537], [-5.141, -3.361, -6.549], [-6.792, -6.783, -5.452], [-6.765, -3.432, -5.294], [-3.388, -6.754, -5.462], [-3.377, -3.354, -5.415], [-3.381, -0.031, -5.41], [-6.766, 0.046, -5.291], [-6.774, -5.12, -4.173], [-6.771, -1.693, -4.161], [-3.383, -5.068, -4.227], [-3.384, -1.693, -4.19], [-6.771, -8.472, -4.223], [-3.387, -8.418, -4.175], [-5.077, -8.461, -2.992], [-5.077, -5.077, -2.992], [-8.461, -8.461, -2.992], [-8.461, -5.077, -2.992], [-1.692, -1.692, -2.992], [-5.077, -1.692, -2.992], [-5.077, -6.769, -1.795], [-5.077, -3.384, -1.795], [-8.461, -6.769, -1.795], [-1.692, -3.384, -1.795], [-5.077, -10.154, -1.795], [-8.461, -10.154, -1.795], [-6.769, 0.0, -0.598], [-3.384, -6.769, -0.598], [-3.384, 0.0, -0.598], [-6.769, -6.769, -0.598], [-6.769, -3.384, -0.598], [-3.384, -3.384, -0.598], [-3.384, -8.461, 0.598], [-3.384, -5.077, 0.598], [-6.769, -8.461, 0.598], [-6.769, -5.077, 0.598], [-6.769, -1.692, 0.598], [-3.384, -1.692, 0.598], [-5.077, -1.692, 1.795], [-8.461, -8.461, 1.795], [-1.692, -1.692, 1.795], [-5.077, -8.461, 1.795], [-5.077, -5.077, 1.795], [-8.461, -5.077, 1.795], [-5.077, 0.0, 2.992], [-8.461, -6.769, 2.992], [-1.692, 0.0, 2.992], [-5.077, -6.769, 2.992], [-5.077, -3.384, 2.992], [-1.692, -3.384, 2.992], [-3.384, -3.378, 4.187], [-3.384, -0.003, 4.194], [-6.771, -3.384, 4.186], [-6.772, -0.004, 4.192], [-3.384, -6.764, 4.192], [-6.771, -6.766, 4.193], [-3.388, -1.697, 5.399], [-6.77, -8.463, 5.386], [-6.777, -1.702, 5.392], [-3.387, -8.462, 5.384], [-3.385, -5.061, 5.384], [-6.77, -5.066, 5.388], [-5.079, -8.46, 6.585], [-8.464, -8.462, 6.581], [-1.696, -5.052, 6.589], [-5.074, -5.069, 6.579], [-1.696, -1.698, 6.612], [-5.09, -1.706, 6.587], [-8.469, -6.748, 7.749], [-5.069, -6.759, 7.762], [-5.071, -10.151, 7.792], [-5.093, -0.014, 7.768], [-1.698, -3.38, 7.845], [-5.088, -3.394, 7.801], [-6.78, -6.738, 8.929], [-3.37, -6.772, 8.972], [-3.406, -0.014, 8.955], [-3.378, -10.139, 9.008], [-3.423, -3.388, 9.04], [-6.751, -3.381, 9.055], [-6.794, -8.441, 10.054], [-3.324, -8.442, 10.204], [-6.855, -5.114, 10.253], [-3.34, -1.666, 10.234], [-3.339, -5.12, 10.23], [-6.808, -1.646, 10.251], [-5.07, -3.424, 11.637], [-8.222, -9.922, 11.873], [-5.218, -7.066, 11.712], [-8.567, -5.787, 12.421], [-1.664, -1.976, 12.426], [-5.678, -9.509, 13.202], [-3.54, -8.411, 14.628], [-4.681, -5.055, 14.945], [-6.017, -1.722, 14.896], [-6.974, -7.646, 15.037], [-8.135, -4.242, 15.507], [-2.756, -0.928, 15.459], [-8.494, -9.761, 17.34], [-2.677, -6.545, 17.515], [-4.057, -2.938, 17.616], [-2.918, -9.134, 20.269], [-6.122, -5.382, 18.452], [-0.665, -1.998, 17.993]]}}], "notes_on_the_results": {"notes": ["in cell 1 the two interfaces together are rich in the semiconductor's anions, as the search could choose among a face's endings and add atoms; a real contact with fewer to draw on could have another barrier", "in its cell the two crystals have mixed, so the interface isn't abrupt: the barrier there is that of the mixed layer found, and not of the contact's own crystal and face, and the interface energy includes the heat of that reaction, as far as this thin cell and short search let it go", "the search could add or remove atoms at the chemical potentials given, as if from a reservoir, and the interface energy includes what that gained; had the two crystals been their only source, with pure elements left over, the same cells would give −1.48 J/m², or less if those elements reacted in turn", "the learned potential has this contact's own cell up to 4% from r²SCAN's, so its choice of cells, and the strain energy that the interface energy rests on, are less sure"]}, "run_times": ["structure search with the learned potential PET-MAD (134 atoms): 662 s on 16 vCPUs (AMD EPYC).", "r²SCAN relaxation in our DFT code (134 atoms): 609 s on 16 vCPUs (Intel Xeon).", "r²SCAN single point in our DFT code (134 atoms): 802 s on 16 vCPUs (AMD EPYC)."]}